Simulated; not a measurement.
{"fragment": "Pt(CH3)3", "formula": "PtC3H9", "face": "Pt(111)", "about": "Part of a network of reactions for the thermal atomic layer deposition of Pt on itself. The slab was cut from the crystal at rev-vdW-DF2's lattice (a = 3.954 Å), and is 6.8 Å thick, with its lowest 50% of atoms held. In rev-vdW-DF2's tests of this slab with Cl, CO and an adatom, a finer k-mesh than the energies' moved an energy of adsorption by up to 0.02 eV (1.5%), a wider cell (where the site was the same) by 0.03 eV (1.7%), and more held layers by 0.04 eV (2.7%), where the percentages are of those energies' mean size.", "method": "Plane-wave PAW DFT. rev-vdW-DF2 made the structures and vibrations, from starts that learned potentials proposed, and r²SCAN+rVV10, optB88-vdW and RPBE are single points on those structures. optB88-vdW is close kin to rev-vdW-DF2, so their agreement shows little, and RPBE has no dispersion, so it binds large fragments too weakly. A star marks what is adsorbed. Each fragment is alone in its cell on a clean face, where a film that grows is crowded and rough. Energies are electronic, with no zero-point energy unless they say so. The slab is Pt76, with its lowest 38 atoms held, in a cell of 1.29 nm² by 25 Å, with a dipole correction. Its k-mesh is 2×2 shifted for structures and 3×3 shifted for energies, which are extrapolated from a Gaussian smearing of 0.2 eV. Each energy had a search for lower electronic states. rev-vdW-DF2's also tested for a magnet, and the other methods have spin only where it found one. Free molecules and solids were relaxed in rev-vdW-DF2 too, in cells and meshes of their own, and each method has one cutoff for them and the slab. Atoms count as bonded within 1.22 times the sum of their covalent radii plus 0.1 Å, and hollows of different stacking aren't told apart. Wavenumbers are with the slab held still, so by the reduced mass the stretch of a bond to one of its atoms is too low, by up to about half where that atom is much the lighter.", "search": "The learned potential PET-MAD relaxed 112 starts, which were made by docking it at random sites. It then tried 64 changes to the lowest. Another learned potential relaxed 144 more starts. DFT relaxed 5 of the proposed structures.", "known_errors": ["Against 9 binding energies of H, O and small molecules on Ru, Rh and Ir, derived from measurements, the mean absolute error was 0.33 eV (29% of the mean size) in rev-vdW-DF2, 0.49 (43%) in r²SCAN+rVV10, 0.33 (29%) in optB88-vdW and 0.29 (25%) in RPBE. In rev-vdW-DF2, all of them were too strong. RPBE's error is mostly that of NH₃ and two alkanes, which it binds too weakly or not at all. In rev-vdW-DF2, 7 differences between them of over 0.2 eV (0.61 on average) were 25% off, and 100% had the right sign. So rev-vdW-DF2 missed our pass mark (0.2 eV and 25%, with differences under 50% off and 85% right in sign). Trends between faces are barely tested. No measured case had a halogen, a precursor or a large ligand, or was on Mo or a compound.", "In all 26 whole reactions that were checked against tabulated enthalpies (of metal halides, carbonyls and RuO₄), all four methods put the way from the gaseous precursor to the film too far uphill, by a mean 1.6 to 1.9 eV a molecule (47% to 57% of the mean size). Their spread doesn't show this error, and how it's shared among the steps is unknown.", "A random 75 early fragments were searched again, about three times as hard and from another seed. In rev-vdW-DF2 that found a state over 0.1 eV lower (3% of a mean formation energy) in 6 of them, by at most 0.8 eV. The larger ones among them had had about 50 to 65 starts on PET-MAD, where later ones have 112."], "first_starts_that_became_something_else_on_PET-MAD": {"Pt(CH3)2* + CH3*": 18, "Pt(CH3)* + 2 CH3*": 1}, "formation_energy_eV": {"reaction": "Pt(solid) + 3 CH4(g) → Pt(CH3)3* + 1.5 H2(g)", "rev-vdW-DF2": 1.71, "r²SCAN+rVV10": 1.64, "optB88-vdW": 1.59, "RPBE": 2.63, "range": "1.04 eV, 55% of their mean size (0.12 eV without RPBE)", "signs": "agree"}, "in_rev-vdW-DF2": {"bonded": "Pt to 3 Pt", "bonds_to_the_slab_Å": {"Pt1–Pt(s)": [2.72, 2.72, 2.72]}, "own_bonds_Å": {"Pt1–C2": 2.06, "Pt1–C6": 2.06, "Pt1–C10": 2.06}, "bader_charge_e": 0.37, "bader_charges_e": {"Pt1": 0.32, "C2": -0.07, "C6": -0.07, "C10": -0.07}, "work_function_eV": {"clean": 5.95, "with_it": 5.18}, "d_band_centre_of_the_bonded_atoms_when_clean_eV": -2.18, "largest_move_of_a_slab_atom_Å": 0.04, "wavenumbers_cm-1": "39 46 49 89 94 101 104 134 137 206 208 241 528 529 542 772 773 798 828 834 834 1188 1188 1229 1381 1382 1387 1394 1405 1406 2930 2932 2934 3031 3033 3034 3045 3046 3053", "structure_Å": "Pt1 0.00 0.00 2.18; C2 -0.67 -1.48 3.44; H3 -0.06 -2.37 3.21; H4 -0.57 -1.20 4.50; H5 -1.72 -1.65 3.18; C6 -0.94 1.32 3.45; H7 -0.76 1.09 4.50; H8 -2.01 1.25 3.21; H9 -0.56 2.32 3.18; C10 1.62 0.17 3.45; H11 1.33 0.11 4.50; H12 2.08 1.13 3.21; H13 2.29 -0.66 3.18; Pt(s) -0.66 -1.52 0.02; Pt(s) -0.98 1.33 0.02; Pt(s) 1.64 0.19 0.02"}, "run_times": ["a search for a fragment's poses with the learned potential PET-MAD (89 atoms): 429 s on 16 vCPUs (Intel Xeon).", "relaxations with a learned potential, and not DFT (89 atoms): 25 s on one shared H100.", "rev-vdW-DF2 relaxation of a slab, 6 runs (76 to 89 atoms): 85 to 1,328 s each on 16 vCPUs (AMD EPYC, Intel Xeon).", "rev-vdW-DF2 single point on a slab, with a search for lower electronic states, 3 runs (76 to 89 atoms): 26 to 672 s each on 16 vCPUs (AMD EPYC).", "r²SCAN+rVV10 single point on a slab, with a search for lower electronic states, 2 runs (76 to 89 atoms): 201 to 226 s each on 16 vCPUs (AMD EPYC).", "optB88-vdW single point on a slab, with a search for lower electronic states, 2 runs (76 to 89 atoms): 106 to 276 s each on 16 vCPUs (AMD EPYC, Intel Xeon).", "RPBE single point on a slab, with a search for lower electronic states, 2 runs (76 to 89 atoms): 88 to 95 s each on 16 vCPUs (AMD EPYC, Intel Xeon).", "rev-vdW-DF2 force constants of an adsorbate by finite differences in the DFT code, 3 runs (89 atoms): 574 to 1,109 s each on 16 vCPUs (AMD EPYC, Intel Xeon)."]}